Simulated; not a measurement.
{"series": "A free film of a compound in the phase α (corundum, R-3c) with (11-20) faces, 6 layers of cations thick, at its crystal's own lattice, with 4 × (H2O taken up) on each face of the cell", "what_changes": "the compound", "about": "These values are gathered from the members' own records, and the series may have further members that aren't given here. A pair of members is compared in the methods that have both. The methods disagree on it if two put it in opposite orders, each by more than any stated margin, and it's otherwise too close to tell if one is within that margin. Signs are counted likewise. A percentage is null where the mean size is within the margin. Agreement between methods doesn't show that they're right.", "quantities": [{"quantity": "the mean surface energy of its two faces, against free H2O at 0 K, in J/m²", "methods_and_checks": ["Single points, in VASP unless another code is named, on r²SCAN+rVV10 structures that the learned potential PET-MAD searched, at 0 K with static nuclei. One-shot HSE06 is HSE06's energy and levels on r²SCAN+rVV10's orbitals, without self-consistency. r²SCAN+rVV10's adsorption energies of water, with no vibrations, against 10 heats measured on oxides' powders: 39% off on average (our mark is 25%), and 10 are too large in size; the changes between them are 59% off (mark 50%), and 26 of 33 go the right way. This missed our marks. r²SCAN+rVV10's adsorption energies of water and ammonia, with no vibrations, against 6 from thermal desorption off single faces of TiO2 and MgO: 24% off on average (our mark is 25%), and 5 are too large in size; the changes between them are 40% off (mark 50%), and 6 of 6 go the right way. This met our marks. r²SCAN+rVV10's surface energies with water, against 7 measured on powders: 62% off on average (our mark is 25%), and 0 are too large in size; the changes between them are 92% off (mark 50%), and 13 of 17 go the right way. This missed our marks. A search with twice the effort, from another seed, found a lower form, by over 0.02 J/m², in 3 of 34 films with an ending or moved ions that keep their phase. The largest gain was 0.09 J/m², or 8% of their mean surface energy. The records give the forms so found, but a film with no such start may have missed as much."], "members": [{"member": "Al2O3", "note": "Some of its molecules are on no cation, and its levels depend on how those are turned, so they aren't compared.", "r²SCAN+rVV10": -0.491, "r²SCAN": -0.461, "PBEsol": -0.564, "LDA": -1.09, "one-shot HSE06": -0.25}, {"member": "Ga2O3", "note": "Some of its molecules are on no cation, and its levels depend on how those are turned, so they aren't compared.", "r²SCAN+rVV10": -0.507, "r²SCAN": -0.504, "PBEsol": -0.563, "LDA": -1.014, "one-shot HSE06": -0.339}], "agreement": {"margin": 0.02, "all methods": {"on_each_member's_sign": {"agree": 2, "disagree": 0}, "on_each_pair's_order": {"agree": 0, "disagree": 1}}, "r²SCAN against r²SCAN+rVV10": {"on_each_member's_sign": {"agree": 2, "disagree": 0}, "on_each_pair's_order": {"agree": 0, "disagree": 0, "too_close_to_tell": 1}, "mean_difference": 0.0165, "mean_absolute_difference_as_percent_of_the_mean_size": 3.3, "mean_absolute_difference_in_changes_between_members_as_percent_of_their_mean_size": null}, "PBEsol against r²SCAN+rVV10": {"on_each_member's_sign": {"agree": 2, "disagree": 0}, "on_each_pair's_order": {"agree": 0, "disagree": 0, "too_close_to_tell": 1}, "mean_difference": -0.0645, "mean_absolute_difference_as_percent_of_the_mean_size": 12.9, "mean_absolute_difference_in_changes_between_members_as_percent_of_their_mean_size": null}, "LDA against r²SCAN+rVV10": {"on_each_member's_sign": {"agree": 2, "disagree": 0}, "on_each_pair's_order": {"agree": 0, "disagree": 0, "too_close_to_tell": 1}, "mean_difference": -0.553, "mean_absolute_difference_as_percent_of_the_mean_size": 110.8, "mean_absolute_difference_in_changes_between_members_as_percent_of_their_mean_size": null}, "one-shot HSE06 against r²SCAN+rVV10": {"on_each_member's_sign": {"agree": 2, "disagree": 0}, "on_each_pair's_order": {"agree": 0, "disagree": 0, "too_close_to_tell": 1}, "mean_difference": 0.204, "mean_absolute_difference_as_percent_of_the_mean_size": 41.0, "mean_absolute_difference_in_changes_between_members_as_percent_of_their_mean_size": null}}}, {"quantity": "the film's energy over the compound's usual crystal, against free H2O at 0 K, in meV per cation", "methods_and_checks": ["Single points, in VASP unless another code is named, on r²SCAN+rVV10 structures that the learned potential PET-MAD searched, at 0 K with static nuclei. One-shot HSE06 is HSE06's energy and levels on r²SCAN+rVV10's orbitals, without self-consistency. r²SCAN+rVV10's adsorption energies of water, with no vibrations, against 10 heats measured on oxides' powders: 39% off on average (our mark is 25%), and 10 are too large in size; the changes between them are 59% off (mark 50%), and 26 of 33 go the right way. This missed our marks. r²SCAN+rVV10's adsorption energies of water and ammonia, with no vibrations, against 6 from thermal desorption off single faces of TiO2 and MgO: 24% off on average (our mark is 25%), and 5 are too large in size; the changes between them are 40% off (mark 50%), and 6 of 6 go the right way. This met our marks. r²SCAN+rVV10's surface energies with water, against 7 measured on powders: 62% off on average (our mark is 25%), and 0 are too large in size; the changes between them are 92% off (mark 50%), and 13 of 17 go the right way. This missed our marks. A search with twice the effort, from another seed, found a lower form, by over 0.02 J/m², in 3 of 34 films with an ending or moved ions that keep their phase. The largest gain was 0.09 J/m², or 8% of their mean surface energy. The records give the forms so found, but a film with no such start may have missed as much."], "members": [{"member": "Al2O3", "note": "Some of its molecules are on no cation, and its levels depend on how those are turned, so they aren't compared.", "r²SCAN+rVV10": -90.7, "r²SCAN": -85.3, "PBEsol": -104.3, "LDA": -201.5, "one-shot HSE06": -46.3}, {"member": "Ga2O3", "note": "Some of its molecules are on no cation, and its levels depend on how those are turned, so they aren't compared.", "r²SCAN+rVV10": -103.3, "r²SCAN": -72.9, "PBEsol": -88.8, "LDA": -210.4, "one-shot HSE06": 4.3}], "agreement": {"margin": 3.0, "all methods": {"on_each_member's_sign": {"agree": 1, "disagree": 1}, "on_each_pair's_order": {"agree": 0, "disagree": 1}}, "r²SCAN against r²SCAN+rVV10": {"on_each_member's_sign": {"agree": 2, "disagree": 0}, "on_each_pair's_order": {"agree": 0, "disagree": 1}, "mean_difference": 17.9, "mean_absolute_difference_as_percent_of_the_mean_size": 18.5, "mean_absolute_difference_in_changes_between_members_as_percent_of_their_mean_size": 198.4}, "PBEsol against r²SCAN+rVV10": {"on_each_member's_sign": {"agree": 2, "disagree": 0}, "on_each_pair's_order": {"agree": 0, "disagree": 1}, "mean_difference": 0.45, "mean_absolute_difference_as_percent_of_the_mean_size": 14.5, "mean_absolute_difference_in_changes_between_members_as_percent_of_their_mean_size": 223.0}, "LDA against r²SCAN+rVV10": {"on_each_member's_sign": {"agree": 2, "disagree": 0}, "on_each_pair's_order": {"agree": 1, "disagree": 0}, "mean_difference": -109.0, "mean_absolute_difference_as_percent_of_the_mean_size": 112.3, "mean_absolute_difference_in_changes_between_members_as_percent_of_their_mean_size": 29.4}, "one-shot HSE06 against r²SCAN+rVV10": {"on_each_member's_sign": {"agree": 1, "disagree": 1}, "on_each_pair's_order": {"agree": 0, "disagree": 1}, "mean_difference": 76.0, "mean_absolute_difference_as_percent_of_the_mean_size": 78.4, "mean_absolute_difference_in_changes_between_members_as_percent_of_their_mean_size": 501.6}}}, {"quantity": "the energy of the change from the bare film, against free H2O at 0 K, in eV for each (H2O taken up)", "methods_and_checks": ["Single points, in VASP unless another code is named, on r²SCAN+rVV10 structures that the learned potential PET-MAD searched, at 0 K with static nuclei. One-shot HSE06 is HSE06's energy and levels on r²SCAN+rVV10's orbitals, without self-consistency. r²SCAN+rVV10's adsorption energies of water, with no vibrations, against 10 heats measured on oxides' powders: 39% off on average (our mark is 25%), and 10 are too large in size; the changes between them are 59% off (mark 50%), and 26 of 33 go the right way. This missed our marks. r²SCAN+rVV10's adsorption energies of water and ammonia, with no vibrations, against 6 from thermal desorption off single faces of TiO2 and MgO: 24% off on average (our mark is 25%), and 5 are too large in size; the changes between them are 40% off (mark 50%), and 6 of 6 go the right way. This met our marks. r²SCAN+rVV10's surface energies with water, against 7 measured on powders: 62% off on average (our mark is 25%), and 0 are too large in size; the changes between them are 92% off (mark 50%), and 13 of 17 go the right way. This missed our marks. A search with twice the effort, from another seed, found a lower form, by over 0.02 J/m², in 3 of 34 films with an ending or moved ions that keep their phase. The largest gain was 0.09 J/m², or 8% of their mean surface energy. The records give the forms so found, but a film with no such start may have missed as much."], "members": [{"member": "Al2O3", "note": "Some of its molecules are on no cation, and its levels depend on how those are turned, so they aren't compared.", "r²SCAN+rVV10": -1.677, "r²SCAN": -1.526, "PBEsol": -1.509, "LDA": -1.938, "one-shot HSE06": -1.318}, {"member": "Ga2O3", "note": "Some of its molecules are on no cation, and its levels depend on how those are turned, so they aren't compared.", "r²SCAN+rVV10": -1.457, "r²SCAN": -1.286, "PBEsol": -1.221, "LDA": -1.677, "one-shot HSE06": -1.063}], "agreement": {"margin": 0.03, "all methods": {"on_each_member's_sign": {"agree": 2, "disagree": 0}, "on_each_pair's_order": {"agree": 1, "disagree": 0}}, "r²SCAN against r²SCAN+rVV10": {"on_each_member's_sign": {"agree": 2, "disagree": 0}, "on_each_pair's_order": {"agree": 1, "disagree": 0}, "mean_difference": 0.161, "mean_absolute_difference_as_percent_of_the_mean_size": 10.3, "mean_absolute_difference_in_changes_between_members_as_percent_of_their_mean_size": 9.1}, "PBEsol against r²SCAN+rVV10": {"on_each_member's_sign": {"agree": 2, "disagree": 0}, "on_each_pair's_order": {"agree": 1, "disagree": 0}, "mean_difference": 0.202, "mean_absolute_difference_as_percent_of_the_mean_size": 12.9, "mean_absolute_difference_in_changes_between_members_as_percent_of_their_mean_size": 30.9}, "LDA against r²SCAN+rVV10": {"on_each_member's_sign": {"agree": 2, "disagree": 0}, "on_each_pair's_order": {"agree": 1, "disagree": 0}, "mean_difference": -0.24, "mean_absolute_difference_as_percent_of_the_mean_size": 15.3, "mean_absolute_difference_in_changes_between_members_as_percent_of_their_mean_size": 18.6}, "one-shot HSE06 against r²SCAN+rVV10": {"on_each_member's_sign": {"agree": 2, "disagree": 0}, "on_each_pair's_order": {"agree": 1, "disagree": 0}, "mean_difference": 0.377, "mean_absolute_difference_as_percent_of_the_mean_size": 24.0, "mean_absolute_difference_in_changes_between_members_as_percent_of_their_mean_size": 15.9}}}, {"quantity": "the mean surface stress, in N/m", "methods_and_checks": ["Single points, in VASP unless another code is named, on r²SCAN+rVV10 structures that the learned potential PET-MAD searched, at 0 K with static nuclei. One-shot HSE06 is HSE06's energy and levels on r²SCAN+rVV10's orbitals, without self-consistency. It hasn't been checked against measurements. A search with twice the effort, from another seed, found a lower form, by over 0.02 J/m², in 3 of 34 films with an ending or moved ions that keep their phase. The largest gain was 0.09 J/m², or 8% of their mean surface energy. The records give the forms so found, but a film with no such start may have missed as much."], "members": [{"member": "Al2O3", "note": "Some of its molecules are on no cation, and its levels depend on how those are turned, so they aren't compared.", "r²SCAN+rVV10": -1.89}, {"member": "Ga2O3", "note": "Some of its molecules are on no cation, and its levels depend on how those are turned, so they aren't compared.", "r²SCAN+rVV10": -2.02}]}]}